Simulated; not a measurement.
{"formula": "LiTlS", "space_group": "P4/nmm", "property": "point defect", "of": {"defect": "Tl on S's site"}, "method": {"name": "HSE06 supercell at one k-point, with the atoms held where r²SCAN+rVV10 left them after a search in PBEsol, and corrected for its size", "program": "VASP 6.6.1, with our DFT code for the band gap and the permittivities, and pydefect 0.10.1 for the correction"}, "notes": ["Charges from +3 to −3 were calculated, in a supercell of 48 atoms whose images lie 11.1 Å apart. There, at one mean-value k-point, away from Γ, VASP relaxed 22 defect structures with PBEsol, and then, with r²SCAN+rVV10, the best at each charge that the defect held. A relaxation stops, often at its first step in the second functional, once it is predicted to gain under 4 meV more in the first or 8 meV in the second, and that gain is counted. One that runs out of steps may have up to 50 meV left. The size correction (after Kumagai and Oba) uses a static permittivity of 12 to 83 by axis.", "The remaining notes are on the crystal's structure and ground state.", "The gap in r²SCAN+rVV10 is typically 20 to 30% too narrow, by our tests.", "With spin–orbit coupling a gap in r²SCAN+rVV10 is usually too narrow, so it needn't be nearer the real one than the gap without."], "caution": "Some of these results are doubtful; see the notes after them.", "values": {"host_band_gap_eV": 1.51, "stable_charges": [3, 2, 1, 0], "further_charges_may_be_stable": true, "transition_levels": [{"charges": "+3/+2", "above_valence_band_eV": 0.97, "below_conduction_band_eV": 0.54}, {"charges": "+2/+1", "above_valence_band_eV": 1.16, "below_conduction_band_eV": 0.35}, {"charges": "+1/0", "above_valence_band_eV": null, "below_conduction_band_eV": null}]}, "structure": {"origin_choice": 2, "cell": {"a": 3.919, "c": 8.35}, "sites": [["Li", "2a", 0.75, 0.25, 0], ["Tl", "2c", 0.25, 0.25, 0.3427], ["S", "2c", 0.25, 0.25, 0.8288]], "relaxed_in": "r²SCAN+rVV10", "starting_structure": "a calculated one, made by putting other elements into a structure from the Materials Project or the Crystallography Open Database and relaxing it with the learned potential PET-OMat"}, "ground_state": {"method": "r²SCAN+rVV10", "program": "our DFT code", "energy_above_hull_meV_per_atom": 34, "magnetic_order": "none"}, "notes_on_the_results": {"notes": ["VASP then ran HSE06 on seven of the defect's structures and on the perfect cell, with the atoms held. Those are the states that were stable in r²SCAN or might become so, and the hybrid hasn't tested any other charge. The valence-band top is the perfect cell's highest level, moved by r²SCAN's step from its k-point to the true top, and the gap of 1.5 eV is HSE06's by our DFT code. These values leave out spin–orbit coupling, which narrows the ground state's gap by 0.15 eV.", "As the Fermi level rises through the gap, the defect's charge goes from +3 to +2, then +1, then 0. (+3/+2) lies 0.97 eV above the valence-band top and 0.54 eV below the conduction-band bottom. (+2/+1) lies 1.16 eV above the valence-band top and 0.35 eV below the conduction-band bottom. (+1/0) isn't settled: at a charge of 0, not every starting structure settled in the search for a distortion that traps its electron. It isn't known whether the defect can turn negative.", "Counting from the valence-band top, the study from r²SCAN+rVV10's energies, in the same gap, has (+3/+2) at 0.93 eV; (+2/+1) at 1.14 eV; (+1/−1) at 1.50 eV.", "At a charge of +1, it has 4 Li at 2.94 to 3.54 Å, 5 Tl at 3.12 to 3.52 Å and 1 S at 3.24 Å, where S had 4 Li at 2.43 Å and 4 Tl at 3.12 Å, and lies 1.0 Å off the site, and one Tl atom has moved 0.9 Å away from the defect's site. At a charge of +2, with one unpaired electron and 31% of the atoms' spin on one Tl, it has 4 Li at 2.95 to 3.52 Å, 5 Tl at 3.13 to 3.57 Å and 1 S at 3.19 Å, where S had 4 Li at 2.43 Å and 4 Tl at 3.12 Å, and lies 0.9 Å off the site, and one Tl atom has moved 0.8 Å away from the defect's site. At a charge of +3, it has 5 Tl at 3.18 to 3.33 Å, 4 Li at 3.33 to 3.38 Å and 1 S at 3.69 Å, where S had 4 Li at 2.43 Å and 4 Tl at 3.12 Å, and lies 0.9 Å off the site.", "These further numbers aren't settled. By HSE06's own states, at +3, +2, +1, 0, −1, −2 and −3, (+1/0) lies 0.02 eV inside the conduction band.", "No charge more positive than +3 was calculated, though it may reach one, so a level may be missing. Only the nearest neighbours are listed, so longer bonds may be left out.", "In r²SCAN another spin lay about as low at a charge of −1. The hybrid wasn't run with that spin, so such a charge may be more stable than it seems here.", "The charge +2 is stable by only 0.09 eV, which is within this method's error, so it may not be stable at all."], "on_the_method": {"known_error": "This sort of defect wasn't checked systematically, but donors' levels deeper than 0.1 eV were 0.3 eV from measured ones on average, and anion vacancies' 0.5 eV."}}, "run_times": {"this_property": ["Our DFT code, r²SCAN single point, 2 runs (6 atoms): 5 s (64 k-points) and 7 s (294 k-points) on 4 vCPUs (Intel Xeon).", "Our DFT code, r²SCAN single point with band energies, 4 runs (6 atoms): from 5 s (64 k-points, bands at 20 k-points) to 8 s (64 k-points, bands at 64 k-points) on 4 vCPUs (Intel Xeon), summing to 24 s.", "Our DFT code, HSE06 single point with band energies (6 atoms, 128 k-points, bands at 4 k-points): 35 s on 16 vCPUs (Intel Xeon).", "Our DFT code, r²SCAN DFPT Γ-point phonons, permittivity and Born charges with their ground state (6 atoms, 128 k-points, further k-points of its own for the field's response): 31 s on 16 vCPUs (Intel Xeon).", "Our DFT code, r²SCAN DFPT Γ-point phonons with their ground state (6 atoms, 432 k-points): 33 s on 16 vCPUs (Intel Xeon).", "pydefect, finite-size charge corrections, 33 runs: 2 to 4 s each on 4 vCPUs (AMD EPYC), summing to 80 s.", "Its runs, timed or not, include those on the perfect crystal, and the semilocal search for the defect's structures."]}}